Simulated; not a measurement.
{"formula": "Ag2Sb2S5", "space_group": "P-1", "property": "spin–orbit splittings at the band edges", "method": {"name": "r²SCAN with spin–orbit coupling", "program": "dft", "known_error": "In our tests on 11 semiconductors with no atom heavier than tellurium, r²SCAN's split-off energies were typically 5% under the measured ones (in Carrier and Wei, arXiv:cond-mat/0403409), while its gaps are usually too narrow, and its spin splittings have had only one test against measurement (Sakano et al., arXiv:1205.3005)."}, "notes": ["The bands, and so the gap, were made self-consistent with spin–orbit coupling, with no atom moved.", "The crystal has an inversion, which with time reversal keeps every level twofold, so no band's spins are split.", "Coordinates of k are in the reciprocal axes of the conventional cell.", "The remaining notes are on the crystal's structure and ground state.", "r²SCAN puts Cu's and Ag's filled d levels too high, so such a compound's gap is typically 0.6 to 1.1 eV too narrow, and can close."], "values": {"r²SCAN_gap_without_the_coupling_eV": 0.72, "r²SCAN_gap_with_the_coupling_eV": 0.67, "valence_top_at": "zone-boundary point k = (0.5, 0, −0.5)", "conduction_bottom_at": "zone-boundary point k = (0, 0.5, 0)", "valence_spin_splitting_meV": 0, "valence_spin_splitting_coefficient_α_eV_Å": 0, "conduction_spin_splitting_meV": 0, "conduction_spin_splitting_coefficient_α_eV_Å": 0}, "structure": {"cell": {"a": 4.343, "b": 7.182, "c": 8.009, "alpha": 107.71, "beta": 100.53, "gamma": 104.02}, "sites": [["Ag", "2i", 0.48, 0.062, 0.8281], ["Sb", "2i", 0.167, 0.3876, 0.2743], ["S", "1a", 0, 0, 0], ["S", "2i", 0.4615, 0.7437, 0.5547], ["S", "2i", 0.4261, 0.4119, 0.8597]], "relaxed_in": "r²SCAN", "starting_structure": "a calculated one from the Alexandria database"}, "ground_state": {"method": "r²SCAN", "program": "dft", "energy_above_hull_meV_per_atom": 100, "magnetic_order": "none"}, "notes_on_the_results": {"notes": ["Without the coupling, neither edge is a threefold level that lies clear of the other bands, so no split-off energy is given."]}, "run_times": {"this_property": ["r²SCAN+SOC single point with band energies (9 atoms, 72 k-points, with a search for the band edges over many further k-points): 14 s on 16 vCPUs (AMD EPYC)."]}}